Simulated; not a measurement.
{"formula": "Eu2SiTe2S2", "space_group": "P2_1/m", "property": "band gap", "method": {"name": "HSE06, without phonons or spin–orbit coupling", "program": "our DFT code", "known_error": "In our tests on three rock-salt chalcogenides of divalent europium, HSE06's gap was 1 to 1.5 eV narrower than the measured one, and we have no test on its other compounds."}, "notes": ["The least direct gap is taken within one spin.", "With divalent europium this gap depends on the code: VASP's is usually about 0.3 eV narrower than our DFT code's.", "Spin–orbit coupling, which is left out, may narrow this gap.", "In our tests on 257 tellurides, it took 0.2 eV off the gap in the median, and up to 0.6.", "HSE06 with spin–orbit coupling isn't set up here for magnets.", "Coordinates of k are in the reciprocal axes of the conventional cell.", "The remaining notes are on the crystal's structure and ground state.", "r²SCAN can make the volume of a compound of divalent Eu 5% too small."], "caution": "The crystal's structure or ground state is in some doubt; see the notes after the results.", "structure": {"cell": {"a": 6.975, "b": 6.705, "c": 8.421, "beta": 107.38}, "sites": [["Eu", "2e", 0.195, 0.25, 0.047], ["Eu", "2e", 0.2196, 0.25, 0.5572], ["Si", "2e", 0.7769, 0.25, 0.6907], ["Te", "2e", 0.5973, 0.25, 0.3868], ["Te", "2e", 0.607, 0.25, 0.9133], ["S", "4f", 0.0188, 0.5046, 0.2593]], "relaxed_in": "r²SCAN+rVV10", "starting_structure": "a guess, made by putting other elements into another crystal's structure, and relaxing or resizing it with learned potentials"}, "values": {"band_gap_eV": 0.94, "gap_type": "indirect", "valence_top_at": "Γ", "conduction_bottom_at": "zone-boundary point k = (0.5, 0, 0)", "least_direct_gap_eV": 1.33, "least_direct_gap_at": "zone-boundary point k = (0.5, 0, 0)", "band_gap_with_spin_orbit_eV": null}, "ground_state": {"method": "r²SCAN+rVV10", "program": "our DFT code", "energy_above_hull_meV_per_atom": 0, "band_gap_eV": 0.0, "band_gap_with_spin_orbit_eV": 0.0, "magnetic_order": "ferromagnetic", "kind_of_order_is_decided_in_this_method": false}, "notes_on_the_results": {"notes": ["Both edges belong to the majority spin.", "The structure was relaxed as a metal's, since r²SCAN+rVV10 leaves it no gap.", "The remaining notes are on the crystal's structure and ground state.", "The magnetic order is undecided, since the lowest states are too close to rank with confidence.", "r²SCAN puts europium's filled 4f states too high, which often closes a gap, and then makes its magnetic order unreliable. In that functional the crystal's electrons nearly fill whole bands, so the real one may well be a semiconductor.", "Spin–orbit coupling takes the ground state's density of states at the Fermi level from 0.14 to 1.33 per eV per atom. So large a change may come from a sharp peak, and is then unreliable.", "r²SCAN+rVV10 can choose the wrong magnetic order in a metal."]}, "run_times": {"this_property": ["Our DFT code, HSE06 single point with band energies (14 atoms, 40 k-points, bands at 5 k-points, spin-polarised): 99 s on 16 vCPUs (Intel Xeon).", "Our DFT code, HSE06 single point with band energies (14 atoms, 40 k-points, bands at 5 k-points, spin-polarised): 82 s on 32 vCPUs (Intel Xeon).", "Our DFT code, PBEsol+U single point, 2 runs (14 atoms, 12 k-points, spin-polarised): 11 to 15 s each on 4 vCPUs.", "Our DFT code, PBEsol+U search for the lowest filling of the orbitals (14 atoms, 12 k-points, spin-polarised, light settings): 76 s on 4 vCPUs (Intel Xeon).", "Together these used 77 vCPU-minutes."]}}